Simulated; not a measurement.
{"formula": "NaErS2", "space_group": "R-3m", "property": "point defect", "of": {"defect": "Zr on Er's site"}, "method": {"name": "HSE06 supercell at one k-point, with the atoms held where r²SCAN left them after a search in PBEsol, and corrected for its size", "program": "VASP 6.6.1, with our DFT code for the band gap and the permittivities, and pydefect 0.10.1 for the correction"}, "notes": ["Charges from +1 to −3 were calculated, in a supercell of 48 atoms whose images lie 10.5 Å apart. There, at one mean-value k-point, away from Γ, VASP relaxed 18 defect structures with PBEsol, and then, with r²SCAN, the best at each charge that the defect held. A relaxation stops, often at its first step in the second functional, once it is predicted to gain under 4 meV more in the first or 8 meV in the second, and that gain is counted. One that runs out of steps may have up to 50 meV left. The size correction (after Kumagai and Oba) uses a static permittivity of 8.4 to 14.3 by axis.", "VASP then ran HSE06 on four of the defect's structures and on the perfect cell, with the atoms held. Those are the states that were stable in r²SCAN or might become so, with any other spin that lay lowest in PBEsol but that neither of the two could hold, and the hybrid hasn't tested any other charge. The valence-band top is the perfect cell's highest level, moved by r²SCAN's step from its k-point to the true top, and the gap of 3.3 eV is HSE06's by our DFT code. The 4f electrons of Er are held in the core, so any band edge, level or trapping that they would bring is left out.", "Where Zr has a partly filled d or f shell, its levels are less sure, since its structures and spins come from semilocal functionals, and a hybrid too can misplace such a shell.", "Each charge's spin was chosen at a k-point that splits degenerate levels, and in PBEsol unless another came close there, so a higher one may be the true one. Only the nearest neighbours are listed, so longer bonds may be left out.", "The remaining notes are on the crystal's structure and ground state.", "Er is calculated as trivalent, with its 4f electrons held in the core, so their moment and levels are left out. Its PAW file is pslibrary's, regenerated with an added f projector that was set by agreement with VASP.", "The gap in r²SCAN is usually too narrow, but the 4f levels that are left out, above all Pr's and Tb's, can really lie inside a wide gap, and make the real one narrower still."], "caution": "Some of these results are doubtful; see the notes after them.", "structure": {"cell": {"a": 3.931, "c": 19.821}, "sites": [["Na", "3a", 0, 0, 0], ["Er", "3b", 0, 0, 0.5], ["S", "6c", 0, 0, 0.2421]], "relaxed_in": "r²SCAN", "starting_structure": "a measured one from the Crystallography Open Database"}, "values": {"host_band_gap_eV": 3.25, "stable_charges": [1, 0, -1], "further_charges_may_be_stable": true, "transition_levels": [{"charges": "+1/0", "above_valence_band_eV": 2.66, "below_conduction_band_eV": 0.6}, {"charges": "0/-1", "above_valence_band_eV": 3.24, "below_conduction_band_eV": 0.01}]}, "ground_state": {"method": "r²SCAN", "program": "our DFT code", "energy_above_hull_meV_per_atom": 0, "magnetic_order_without_4f_moments": "none"}, "notes_on_the_results": {"notes": ["As the Fermi level rises through the gap, the defect's charge goes from +1 to 0, then −1. (+1/0) lies 2.66 eV above the valence-band top and 0.60 eV below the conduction-band bottom. (0/−1) lies 3.24 eV above the valence-band top and 0.01 eV below the conduction-band bottom.", "Counting from the valence-band top, the study from r²SCAN's energies, in the same gap, has (+1/0) at 2.38 eV. That study's energy at a charge of 0 isn't plain r²SCAN's, whose self-interaction tends to spread a carrier. The trapped electron's energy is taken from its orbital, as calculated in the same structure without that carrier.", "At a charge of +1, it has 6 S at 2.60 Å, where Er had 6 S at 2.72 Å. At a charge of 0, with one unpaired electron and 81% of the atoms' spin on one Zr, it has 6 S at 2.63 to 2.68 Å, where Er had 6 S at 2.72 Å. At a charge of −1, with two unpaired electrons and 66% of the atoms' spin on one Zr, it has 6 S at 2.69 to 2.72 Å, where Er had 6 S at 2.72 Å.", "With self-interaction taken out, the study in r²SCAN traps an electron 0.87 eV from the conduction-band bottom, at a charge of 0. Methods can differ by half an eV or more on such a carrier, even on one structure.", "No starting structure put a second electron into the first one's distortion, so a state with two may lie lower than any here, which would deepen its level or add one.", "The level (0/−1) lies so near the conduction-band bottom that the charge −1 may not be stable. HSE06 often makes so wide a gap too narrow, by a few tenths of an eV or, in the widest, by over 2 eV, so levels may lie further from one edge or both than is given, and one just inside the true gap may be missed.", "The remaining notes are on the crystal's structure and ground state.", "Learned potentials relaxed some other structures of this formula and put them higher, and DFT didn't calculate them, so one may still be lower."], "on_the_method": {"known_error": "Twenty donors' levels were 0.13 eV from measured ones on average, but the eight deeper than 0.1 eV were 0.3 off and the worst 1.2."}}, "run_times": {"this_property": ["Our DFT code, r²SCAN single point (4 atoms, 108 k-points): 6 s on 4 vCPUs (Intel Xeon).", "Our DFT code, HSE06 single point with band energies (4 atoms, 108 k-points, bands at 1 k-point): 15 s on 16 vCPUs (Intel Xeon).", "Our DFT code, r²SCAN single point with band energies (4 atoms, 256 k-points, bands at 4 k-points): 7 s on 4 vCPUs (Intel Xeon).", "Our DFT code, r²SCAN DFPT Γ-point phonons, permittivity and Born charges with their ground state (4 atoms, 108 k-points, 256-point k-mesh for the field's response in a reduced basis, 400-point k-mesh for the sum of the electric susceptibility): 86 s on 4 vCPUs (AMD EPYC).", "pydefect, finite-size charge corrections, 27 runs: 2 to 4 s each on 4 vCPUs, summing to 63 s.", "Its runs, timed or not, include those on the perfect crystal, and the semilocal search for the defect's structures."]}}